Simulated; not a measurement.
{"formula": "Cs3AsS4", "space_group": "Pnma", "property": "point defect", "of": {"defect": "As on S's site", "site": ["S", "8d", 0.1682, 0.5948, 0.9551]}, "method": {"name": "DD-RSH-CAM supercell at one k-point, with the atoms held where r²SCAN+rVV10 left them after a search in PBEsol, and corrected for its size", "program": "VASP 6.6.1, with our DFT code for the band gap and the permittivities, and pydefect 0.10.1 for the correction"}, "notes": ["Charges from +3 to −1 were calculated, in a supercell of 64 atoms whose images lie 13.7 Å apart. There, at one mean-value k-point, away from Γ, VASP relaxed 17 defect structures with PBEsol, and then, with r²SCAN+rVV10, the best at each charge that the defect held. A relaxation stops, often at its first step in the second functional, once it is predicted to gain under 4 meV more in the first or 8 meV in the second, and that gain is counted. One that runs out of steps may have up to 50 meV left. The size correction (after Kumagai and Oba) uses a static permittivity of 6.5 to 8.5 by axis. Of three sites it is on the one that is lowest at a charge of −1, by 0.18 and 0.33 eV in PBEsol. Its other charges were started only there, and on another site its levels may differ.", "The remaining notes are on the crystal's structure and ground state.", "The gap in r²SCAN+rVV10 is typically 20 to 30% too narrow, by our tests."], "caution": "Some of these results are doubtful; see the notes after them.", "values": {"stable_charges": null, "transition_levels": null}, "structure": {"cell": {"a": 9.691, "b": 11.579, "c": 9.68}, "sites": [["Cs", "4c", 0.1577, 0.25, 0.0938], ["Cs", "8d", 0.0373, 0.5391, 0.2956], ["As", "4c", 0.2255, 0.25, 0.522], ["S", "4c", 0.018, 0.25, 0.4343], ["S", "4c", 0.2129, 0.25, 0.746], ["S", "8d", 0.1682, 0.5948, 0.9551]], "relaxed_in": "r²SCAN+rVV10", "starting_structure": "a calculated one from the Alexandria database"}, "ground_state": {"method": "r²SCAN+rVV10", "program": "our DFT code", "energy_above_hull_meV_per_atom": 0, "magnetic_order": "none"}, "notes_on_the_results": {"notes": ["VASP then ran DD-RSH-CAM on five of the defect's structures and on the perfect cell, with the atoms held. Those are the states that were stable in r²SCAN or might become so, and the hybrid hasn't tested any other charge. The valence-band top is the perfect cell's highest level, moved by r²SCAN's step from its k-point to the true top, and the gap of 4.8 eV is DD-RSH-CAM's by our DFT code. DD-RSH-CAM's share of exact exchange falls from 100% at short range to 28% at long range, which is the inverse of the crystal's electronic permittivity, and is half way between at 0.4 Å.", "Its levels in DD-RSH-CAM aren't settled, since not every run finished soundly.", "Counting from the valence-band top, the study from r²SCAN+rVV10's energies, in HSE06's gap of 3.5 eV, has (+2/+1) at 0.19 eV; (+1/0) at 1.26 eV; (0/−1) at 2.19 eV. That puts (+2/+1) 3.28 eV, (+1/0) 2.21 eV and (0/−1) 1.29 eV below HSE06's conduction-band bottom.", "These further numbers aren't settled. By DD-RSH-CAM's own states, at +2, +1, 0 and −1, (+2/+1) lies 0.84 eV above the valence-band top, (+1/0) lies 2.09 eV above the valence-band top and (0/−1) lies 1.78 eV below the conduction-band bottom."], "on_the_method": {"known_error": "This sort of defect wasn't checked systematically, but donors' levels deeper than 0.1 eV were 0.4 eV from measured ones on average, and anion vacancies' 0.2 eV."}}, "run_times": {"this_property": ["Our DFT code, r²SCAN DFPT permittivity and Born charges with their ground state (32 atoms, 3×3×3 k-mesh, further k-points of its own for the field's response): 87 s on 16 vCPUs (Intel Xeon).", "Our DFT code, RPA@r²SCAN dielectric matrix at one q-point with its ground state (32 atoms, 1 k-point, 4,531 empty bands, 100 eV screening cutoff): 11 min on 16 vCPUs (Intel Xeon).", "Our DFT code, DD-RSH-CAM single point (32 atoms, 4 k-points): 2.4 min on 32 vCPUs (Intel Xeon).", "Our DFT code, r²SCAN single point (32 atoms, 8 k-points): 21 s on 4 vCPUs (Intel Xeon).", "Our DFT code, r²SCAN single point (32 atoms, 36 k-points): 8 s on 16 vCPUs (AMD EPYC).", "Our DFT code, r²SCAN single point with band energies, 3 runs (32 atoms): from 9 s (3×3×3 k-mesh, bands at 4 k-points) to 41 s (8 k-points, bands at 46 k-points) on 16 vCPUs, summing to 64 s.", "Our DFT code, HSE06 single point (32 atoms, 4 k-points): 92 s on 32 vCPUs (Intel Xeon).", "Our DFT code, r²SCAN DFPT Γ-point phonons, permittivity and Born charges with their ground state (32 atoms, 3×3×3 k-mesh, further k-points of its own for the field's response): 3.9 min on 16 vCPUs (Intel Xeon).", "pydefect, finite-size charge corrections, 21 runs: 2 to 4 s each on 4 vCPUs (AMD EPYC), summing to 57 s.", "Its runs, timed or not, include those on the perfect crystal, and the semilocal search for the defect's structures."]}}